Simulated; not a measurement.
{"material": "amorphous SiO₂/largely crystalline HfO₂ with an oxide layer of 75% Rb and 25% Ti", "family": "dipole layers between amorphous silica and largely crystalline hafnia", "design": {"dopant": "Ti", "codopant": "Rb", "share": 75}, "added_cations_1e14_per_cm2": {"Rb": 5.44, "Ti": 1.81}, "method": "Learned potentials made this structure. NEP89 quenched the two films, and PET-MAD relaxed them, and then, with every mass set to 25 u, melted the middle of the stack at 5000 K, held it at 3200 K for 4.5 ps, cooled it to 1400 K in 9 ps and then to 100 K, and relaxed it. r²SCAN at 500 eV (PAW, Γ point, dipole correction) then relaxed it for up to 12 steps, towards 0.12 eV/Å. Atoms tagged 0 stayed where the potentials put them, and those tagged 2 moved as one body. The undoped stacks' and crystalline oxides' values were calculated beforehand in the DFT code, with the same PAW files. A threshold shift is the vacuum step of a blank, which is the same stack with a layer of HfO₂, less this stack's.", "check_against_measurements": "This method missed its check: for six elements, differences between mean shifts were 0.32 V off, where 0.25 was allowed and predicting no change gives 0.44. That supports a large change's direction, and not its size. The other quantities are unchecked. No measured shift was compared for Rb. Measured with Ti alone, in other stacks: about +0.25 V for 1 nm of its oxide (Maeng et al., Applied Physics Letters 96, 082905, 2010).", "limits": "There is no silicon channel, gate metal or fixed charge, and the layer was put at the interface by hand. The potentials have no explicit long-range electrostatics. PET-MAD's energies favour large dipoles more than r²SCAN's do, so it probably exaggerates differences between layers. The slab's free faces can set its gap. The melt's height is fixed by an assumed volume for each oxide, which the added thickness mostly repeats.", "note": "This is one small glass. Its step scatters from glass to glass by 0.6 to 1.2 V, depending on the layer, so only the mean of many is a prediction. A state's shares are as the DFT code divides it among the atoms, and another division would give other shares.", "zero_of_the_shifts": "The blank only adds HfO₂ to HfO₂, which should shift nothing, yet its vacuum step lies 0.26 ± 0.05 V from that of the stack with no layer, for an unknown cause. So the zero of these shifts is unsure by about that much, and those from the blank were mostly more negative than the measured ones.", "threshold_shift_of_all_cells_V": {"mean": -1.564, "standard_error": 0.106, "cells": 126, "mean_from_the_stack_with_no_layer": -1.302}, "r2SCAN": {"vacuum_step_hafnia_less_silica_eV": 1.474, "slab_gap_eV": 1.833, "highest_filled_state_shares": {"O": 0.95, "Si": 0.0, "Hf": 0.05, "Rb": 0.0, "Ti": 0.0}, "lowest_empty_state_shares": {"O": 0.17, "Si": 0.01, "Hf": 0.0, "Rb": 0.0, "Ti": 0.81}, "threshold_shift_V": -3.044, "largest_force_left_eV_per_angstrom": 0.042, "dopants": {"Rb": {"effective_coordination_number": 5.65, "oxygen_bond_angstrom": 2.931, "share_of_its_oxygens_on_Si": 0.65, "share_of_its_oxygens_on_Hf": 0.42}, "Ti": {"effective_coordination_number": 3.58, "oxygen_bond_angstrom": 1.833, "share_of_its_oxygens_on_Si": 0.75, "share_of_its_oxygens_on_Hf": 0.12}}, "Si_O_Si_bridges": 43, "oxygens_on_one_Si": 10, "O_O_bonds": 0}, "structure_from_the_learned_potentials": {"cell_angstrom": [10.5, 10.5, 29.0], "elements": "O Si Si O O Si Si O O Si O O O O O O Si Si O O O O O Si O O O O O Si O O Si Si Si O O O O O Si O Si O O Si O Si O O O O O O Si Si Si O Si O Si O O O O O Si Si Si O O O O O O O Hf O O Hf Hf O Hf O Hf O O Hf O O O Hf O O Hf O Hf O O Hf O O O O Hf O O O Hf Hf O O O Hf O Hf O Hf O O O Hf O Hf O Hf O O O Hf O O Hf O O Hf O Hf O O O Hf O O Rb Rb O Rb O Ti Rb Rb Rb O O O O Ti O", "tags": "011101101001001000001100111100000101100011010011010001100011010011011000122121121211212112122221111211222212211222212111211221121211122122112122111111111111111", "positions_angstrom": [[3.617, 1.126, 7.308], [0.399, 0.682, 11.63], [6.806, 0.706, 11.206], [7.919, 1.067, 10.1], [2.63, 7.328, 5.481], [6.665, 6.211, 11.612], [3.043, 1.734, 12.75], [6.095, 4.151, 5.718], [9.947, 5.112, 14.183], [1.507, 3.139, 6.104], [9.418, 0.23, 5.935], [1.708, 7.708, 9.952], [2.141, 4.634, 5.865], [0.182, 6.115, 5.927], [5.966, 3.114, 10.133], [10.441, 2.784, 5.772], [6.279, 2.517, 5.908], [1.749, 6.162, 6.257], [7.219, 9.412, 6.787], [8.988, 1.961, 7.858], [6.458, 1.967, 12.261], [9.774, 0.34, 12.761], [2.459, 2.173, 5.207], [8.832, 9.543, 6.888], [3.995, 3.005, 12.07], [3.841, 9.112, 10.073], [9.647, 8.036, 10.563], [3.637, 0.366, 12.057], [9.32, 8.074, 6.492], [2.61, 7.685, 8.577], [4.846, 8.746, 6.248], [6.202, 2.205, 7.507], [6.778, 5.261, 6.709], [9.244, 7.573, 16.064], [9.443, 6.507, 6.863], [10.41, 1.194, 10.142], [6.032, 4.752, 12.082], [1.699, 2.822, 7.699], [9.465, 6.393, 8.495], [7.808, 2.2, 5.457], [0.697, 8.203, 11.116], [5.362, 7.175, 11.232], [3.26, 8.761, 6.024], [9.715, 5.558, 11.205], [5.09, 1.649, 5.192], [9.194, 1.832, 6.233], [3.033, 1.348, 9.705], [3.946, 0.198, 10.482], [9.324, 9.931, 8.386], [7.484, 6.319, 10.205], [3.969, 6.852, 8.89], [2.619, 8.9, 7.502], [6.53, 4.688, 8.208], [1.126, 9.743, 11.379], [5.581, 3.237, 11.687], [3.077, 2.262, 8.335], [6.088, 8.315, 7.154], [6.265, 6.781, 6.664], [9.087, 6.553, 10.07], [1.48, 1.806, 12.153], [3.602, 1.123, 5.677], [3.111, 1.784, 14.303], [8.343, 5.433, 6.364], [1.749, 6.509, 7.865], [7.188, 9.882, 12.03], [9.283, 7.975, 14.392], [5.746, 3.326, 8.586], [9.171, 0.906, 9.112], [4.888, 7.848, 9.841], [5.972, 8.356, 8.787], [3.092, 10.142, 5.174], [4.138, 3.494, 8.435], [9.062, 8.978, 16.866], [0.3, 8.064, 21.802], [0.349, 9.815, 23.757], [9.53, 9.705, 19.694], [1.715, 9.813, 22.282], [0.04, 6.627, 16.364], [6.647, 1.007, 17.993], [6.964, 2.806, 22.301], [2.821, 9.925, 18.575], [5.552, 1.061, 21.812], [7.761, 2.899, 18.145], [3.371, 4.564, 18.296], [9.555, 4.558, 23.393], [1.01, 3.617, 16.977], [8.407, 9.811, 23.822], [2.475, 2.77, 18.424], [6.676, 6.273, 20.182], [8.075, 4.556, 22.014], [6.828, 8.142, 18.239], [6.963, 6.308, 22.3], [3.15, 9.811, 23.816], [8.409, 6.311, 23.822], [1.714, 2.812, 22.279], [1.548, 8.338, 18.044], [5.388, 8.186, 19.691], [8.068, 6.465, 16.397], [4.294, 6.466, 19.632], [6.967, 9.808, 22.296], [1.538, 9.851, 20.184], [1.619, 6.502, 20.037], [5.593, 2.807, 23.773], [5.548, 4.556, 21.814], [1.713, 6.313, 22.282], [2.83, 8.064, 21.998], [6.349, 4.512, 18.124], [8.078, 8.058, 22.009], [9.554, 8.06, 23.392], [5.068, 4.576, 19.698], [4.097, 8.404, 18.036], [5.549, 8.052, 21.814], [8.408, 2.806, 23.826], [9.556, 1.06, 23.391], [5.594, 6.305, 23.773], [8.006, 9.897, 18.443], [0.298, 4.562, 21.801], [5.343, 1.163, 19.658], [1.373, 2.624, 20.048], [9.023, 4.534, 18.336], [0.351, 2.813, 23.758], [9.883, 4.608, 16.482], [8.462, 3.146, 16.258], [4.297, 4.561, 23.394], [5.593, 9.809, 23.763], [0.36, 7.984, 19.695], [1.345, 0.865, 18.058], [2.832, 1.061, 21.996], [6.742, 2.766, 20.078], [4.297, 8.06, 23.394], [9.274, 7.049, 19.187], [6.775, 9.895, 20.129], [0.169, 0.947, 19.698], [2.828, 4.565, 21.998], [0.35, 6.311, 23.759], [7.734, 6.187, 18.471], [0.303, 1.066, 21.8], [4.298, 1.06, 23.393], [9.099, 1.43, 18.564], [4.119, 2.787, 19.912], [8.08, 1.059, 22.006], [2.875, 6.638, 18.107], [3.151, 2.812, 23.809], [3.151, 6.314, 23.814], [1.689, 4.618, 10.329], [2.611, 4.504, 14.759], [3.844, 1.166, 18.048], [5.652, 7.686, 15.654], [3.232, 6.544, 16.239], [8.451, 9.595, 13.398], [1.8, 8.431, 14.992], [10.339, 1.11, 15.694], [5.721, 1.599, 15.337], [0.739, 7.333, 12.494], [4.24, 9.93, 20.024], [7.714, 10.29, 14.695], [5.502, 0.497, 10.259], [9.597, 6.339, 13.032], [7.66, 6.706, 12.779]]}, "structure_after_r2SCAN": {"cell_angstrom": [10.5, 10.5, 29.0], "elements": "O Si Si O O Si Si O O Si O O O O O O Si Si O O O O O Si O O O O O Si O O Si Si Si O O O O O Si O Si O O Si O Si O O O O O O Si Si Si O Si O Si O O O O O Si Si Si O O O O O O O Hf O O Hf Hf O Hf O Hf O O Hf O O O Hf O O Hf O Hf O O Hf O O O O Hf O O O Hf Hf O O O Hf O Hf O Hf O O O Hf O Hf O Hf O O O Hf O O Hf O O Hf O Hf O O O Hf O O Rb Rb O Rb O Ti Rb Rb Rb O O O O Ti O", "tags": "011101101001001000001100111100000101100011010011010001100011010011011000122121121211212112122221111211222212211222212111211221121211122122112122111111111111111", "positions_angstrom": [[3.617, 1.126, 7.308], [0.467, 0.922, 11.5], [6.838, 0.765, 11.205], [7.956, 1.08, 10.091], [2.63, 7.328, 5.481], [6.74, 6.28, 11.627], [3.088, 1.895, 12.695], [6.095, 4.151, 5.718], [10.234, 5.476, 14.034], [1.507, 3.139, 6.104], [9.418, 0.23, 5.935], [1.697, 7.843, 9.893], [2.141, 4.634, 5.865], [0.182, 6.115, 5.927], [6.026, 3.139, 10.114], [10.441, 2.784, 5.772], [6.279, 2.517, 5.908], [1.749, 6.162, 6.257], [7.219, 9.412, 6.787], [8.988, 1.961, 7.858], [6.522, 2.041, 12.238], [9.825, 0.797, 12.623], [2.459, 2.173, 5.207], [8.832, 9.543, 6.888], [4.073, 3.102, 12.006], [3.884, 9.137, 10.135], [9.655, 8.154, 10.52], [3.651, 0.462, 12.083], [9.32, 8.074, 6.492], [2.61, 7.685, 8.577], [4.846, 8.746, 6.248], [6.202, 2.205, 7.507], [6.778, 5.261, 6.709], [9.627, 8.247, 15.79], [9.443, 6.507, 6.863], [10.473, 1.346, 9.995], [6.107, 4.813, 12.063], [1.699, 2.822, 7.699], [9.465, 6.393, 8.495], [7.808, 2.2, 5.457], [0.709, 8.384, 11.047], [5.399, 7.199, 11.236], [3.26, 8.761, 6.024], [9.818, 5.711, 11.189], [5.09, 1.649, 5.192], [9.194, 1.832, 6.233], [3.061, 1.341, 9.69], [3.973, 0.231, 10.516], [9.324, 9.931, 8.386], [7.531, 6.378, 10.202], [3.969, 6.852, 8.89], [2.619, 8.9, 7.502], [6.53, 4.688, 8.208], [1.105, 9.935, 11.288], [5.663, 3.309, 11.664], [3.077, 2.262, 8.335], [6.088, 8.315, 7.154], [6.265, 6.781, 6.664], [9.127, 6.641, 10.067], [1.591, 2.02, 11.965], [3.602, 1.123, 5.677], [3.064, 1.99, 14.243], [8.343, 5.433, 6.364], [1.749, 6.509, 7.865], [7.241, 9.98, 12.064], [9.421, 8.489, 14.089], [5.746, 3.326, 8.586], [9.19, 0.921, 9.095], [4.895, 7.86, 9.856], [5.972, 8.356, 8.787], [3.092, 10.142, 5.174], [4.138, 3.494, 8.435], [9.52, 9.708, 16.469], [0.698, 8.898, 21.414], [0.747, 10.649, 23.368], [9.936, 10.496, 19.288], [2.113, 10.648, 21.893], [0.456, 7.33, 15.94], [7.04, 1.799, 17.628], [7.362, 3.641, 21.912], [3.226, 10.735, 18.178], [5.95, 1.896, 21.423], [8.129, 3.67, 17.811], [3.786, 5.362, 17.906], [9.953, 5.392, 23.004], [1.435, 4.364, 16.647], [8.806, 10.645, 23.434], [2.886, 3.564, 18.081], [7.067, 7.114, 19.823], [8.473, 5.391, 21.625], [7.254, 8.922, 17.864], [7.362, 7.142, 21.912], [3.548, 10.646, 23.428], [8.807, 7.145, 23.434], [2.112, 3.647, 21.891], [1.948, 9.155, 17.636], [5.796, 8.995, 19.301], [8.474, 7.133, 16.122], [4.704, 7.278, 19.234], [7.365, 10.643, 21.907], [1.943, 10.672, 19.784], [2.032, 7.322, 19.609], [5.992, 3.641, 23.384], [5.946, 5.39, 21.425], [2.112, 7.148, 21.893], [3.228, 8.898, 21.609], [6.738, 5.312, 17.76], [8.476, 8.893, 21.62], [9.952, 8.894, 23.003], [5.449, 5.374, 19.33], [4.51, 9.21, 17.623], [5.947, 8.887, 21.425], [8.806, 3.641, 23.437], [9.954, 1.894, 23.002], [5.992, 7.139, 23.384], [8.409, 10.689, 18.064], [0.696, 5.396, 21.412], [5.735, 1.964, 19.298], [1.75, 3.446, 19.666], [9.414, 5.262, 18.09], [0.749, 3.647, 23.369], [10.282, 5.33, 16.259], [8.861, 3.911, 15.957], [4.695, 5.395, 23.006], [5.991, 10.643, 23.375], [0.778, 8.811, 19.306], [1.755, 1.682, 17.69], [3.23, 1.895, 21.607], [7.113, 3.583, 19.705], [4.695, 8.894, 23.006], [9.746, 7.838, 18.692], [7.179, 10.712, 19.728], [0.571, 1.757, 19.326], [3.226, 5.4, 21.61], [0.748, 7.145, 23.37], [8.146, 6.946, 18.174], [0.701, 1.901, 21.412], [4.696, 1.894, 23.004], [9.486, 2.207, 18.203], [4.499, 3.585, 19.546], [8.479, 1.894, 21.617], [3.273, 7.446, 17.742], [3.549, 3.646, 23.42], [3.549, 7.148, 23.425], [1.71, 4.664, 10.482], [3.07, 5.123, 14.557], [4.269, 1.972, 17.652], [6.027, 8.286, 15.317], [3.579, 7.288, 15.851], [8.568, 10.091, 13.397], [2.163, 9.165, 14.645], [10.733, 1.89, 15.391], [5.818, 2.195, 15.235], [0.87, 7.539, 12.402], [4.633, 10.732, 19.626], [7.779, 10.839, 14.638], [5.526, 0.536, 10.276], [9.71, 6.662, 12.956], [7.729, 6.774, 12.774]]}, "run_times": ["melt and quench of 2 cells with the learned potential PET-MAD, 64 runs (159 atoms): 2,963 to 5,869 s each on 4 vCPUs (AMD EPYC, Intel Xeon).", "r²SCAN relaxation, 126 runs (159 atoms): 98 to 1,283 s each on 16 vCPUs (AMD EPYC, Intel Xeon).", "HSE06 single point, 4 runs (159 atoms): 597 to 708 s each on 16 vCPUs (AMD EPYC)."]}